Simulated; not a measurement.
{"formula": "LaAg6Zn6", "space_group": "Immm", "property": "relaxed structure and formation energy", "method": {"name": "r²SCAN", "program": "dft", "known_error": "On alloys and other crystals with few anions or none in our tests, it missed measured formation enthalpies by 0.05 eV per atom and volumes by 1.5% on average. Its competing phases and elements may have used any of our builds. Put on one zero, their energies agreed within 0.13 meV per atom in nine of ten, but about one magnetic run in fifty ended in another state."}, "notes": ["A learned potential took the relaxation's first steps, and DFT finished it. No distortion of lower symmetry was looked for, except any that an order of spins or orbitals brings, so the crystal may be unstable against one.", "The hull is built from a list of measured and predicted phases of these elements, in the same method. Most of those were relaxed by a learned potential and then loosely by DFT, which in a few left the potential's cell as it was.", "In our tests the cohesive energies of 22 transition metals missed by 0.4 eV per atom on average, and a compound carries its elements' errors in proportion.", "The states at the Fermi level are averaged over about 0.1 eV.", "A label such as Ag1 counts that element's sites, in the structure's order.", "The formation energy is relative to double hcp La, fcc Ag and hcp Zn.", "Our list of phases has no other structure of this formula, so none was compared."], "structure": {"cell": {"a": 5.117, "b": 9.364, "c": 9.311}, "sites": [["La", "2a", 0, 0, 0], ["Ag", "4g", 0, 0.3489, 0], ["Ag", "4i", 0, 0, 0.3523], ["Ag", "4j", 0.5, 0, 0.2098], ["Zn", "4h", 0, 0.2704, 0.5], ["Zn", "8k", 0.25, 0.25, 0.25]], "relaxed_in": "r²SCAN", "before_relaxation": {"source": "a calculated one from the Alexandria database", "space_group": "Immm", "cell": {"a": 5.232, "b": 9.396, "c": 9.401}, "sites": [["La", "2a", 0, 0, 0], ["Ag", "4g", 0, 0.3466, 0], ["Ag", "4i", 0, 0, 0.3506], ["Ag", "4j", 0.5, 0, 0.2064], ["Zn", "4h", 0, 0.2722, 0.5], ["Zn", "8k", 0.25, 0.25, 0.25]]}}, "values": {"formation_energy_eV_per_atom": -0.176, "energy_above_hull_meV_per_atom": 9, "cohesive_energy_eV_per_atom": 2.48, "band_gap_eV": 0.0, "states_at_fermi_level_per_eV_per_atom": 0.36, "unenhanced_sommerfeld_coefficient_mJ_per_K2_per_mol_of_atoms": 0.85, "density_g_per_cm3": 8.77, "volume_Å3_per_atom": 17.16, "magnetic_order": "none", "dimensions_of_bonding": 3, "is_polar": false, "nearest_neighbours_Å": {"Zn–Zn": 2.56, "Ag–Zn": 2.69, "Ag–Ag": 2.75, "La–Ag": 3.22}, "neighbours": {"La": "8 Ag (4 at 3.22, 2 at 3.27 and 2 at 3.28 Å) and 12 Zn (4 at 3.34 and 8 at 3.54 Å)", "Ag1": "6 Zn (2 at 2.79 and 4 at 2.81 Å), 7 Ag (1 at 2.83, 2 at 3.05 and 4 at 3.23 Å) and 1 La at 3.27 Å", "Ag2": "7 Ag (1 at 2.75, 2 at 2.88 and 4 at 3.23 Å), 6 Zn (4 at 2.83 and 2 at 2.88 Å) and 1 La at 3.28 Å", "Ag3": "6 Zn (4 at 2.69 and 2 at 2.90 Å), 4 Ag (2 at 2.88 and 2 at 3.05 Å) and 2 La at 3.22 Å [distorted icosahedron]", "Zn1": "4 Zn at 2.66 Å, 6 Ag (2 at 2.79, 2 at 2.88 and 2 at 2.90 Å) and 2 La at 3.34 Å [distorted icosahedron]", "Zn2": "4 Zn (2 at 2.56 and 2 at 2.66 Å), 6 Ag (2 at 2.69, 2 at 2.81 and 2 at 2.83 Å) and 2 La at 3.54 Å [icosahedron]"}, "lowest_mixture_of_other_formulas": [{"formula": "LaAg8Zn4", "space_group": "I4/mmm", "share_of_atoms": 0.429, "formation_energy_eV_per_atom": -0.158, "structure_is_from": "OQMD"}, {"formula": "La2Ag2Zn15", "space_group": "R-3m", "share_of_atoms": 0.418, "formation_energy_eV_per_atom": -0.282, "structure_is_from": "Alexandria"}, {"formula": "Ag", "share_of_atoms": 0.154}], "energy_above_that_mixture_meV_per_atom": 9}, "notes_on_the_results": {"notes": ["The relaxed crystal is itself among the listed phases, one from Alexandria.", "No lower state came from starting with parallel spins."]}, "run_times": {"relaxation_and_ground_state": ["The learned potential PET-MAD, first guess at the structure, which DFT may not use (13 atoms): 12 s on 4 vCPUs (AMD EPYC).", "r²SCAN single point, 4 runs (13 atoms): from 15 s (45 k-points, spin-polarised) to 28 s (160 k-points, spin-polarised, light settings) on 4 vCPUs (AMD EPYC), summing to 84 s.", "r²SCAN single point (13 atoms, 384 k-points): 10 s on 16 vCPUs (AMD EPYC).", "r²SCAN relaxation, 2 runs (13 atoms, 5 steps): 10 s (160 k-points) and 18 s (384 k-points) on 16 vCPUs (AMD EPYC).", "r²SCAN single point with band energies (13 atoms, 256 k-points, bands at 204 k-points): 20 s on 16 vCPUs (AMD EPYC).", "Together these used 22 vCPU-minutes."]}}